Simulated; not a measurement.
{"formula": "SbO2F", "space_group": "C2/c", "property": "refractive index and optical absorption", "method": {"name": "r²SCAN by independent particles, moved to HSE06's gap, without excitons, local fields, phonons or spin–orbit coupling", "program": "dft", "known_error": "In our tests on 54 crystals with direct gaps over 1.2 eV, it missed the refractive index measured below the gap by 3% on average, while Abbe numbers were about a quarter too high, and absorption near the edge was often only half the measured."}, "notes": ["If p, d or f levels of Sb form a band edge, spin–orbit coupling mixes them, which can brighten a weak or forbidden transition, though not one that parity forbids, and can shrink the spread between polarisations.", "The onsets share the error of HSE06's gap. In our tests on 31 oxides and halides of Zn, Cd, Ga, In, Ge, Sn or Sb, HSE06's gap was nearly always narrower than the measured one, by 0.55 eV on average.", "The remaining notes are on the crystal's structure and ground state.", "The gap in r²SCAN is typically 20 to 30% too narrow, by our tests."], "caution": "The crystal's structure or ground state is in some doubt; see the notes after the results.", "values": {"refractive_index_at_long_wavelengths": 1.86, "electronic_permittivity": 3.45, "refractive_index_at_589_nm": 1.9, "refractive_index_at_589_nm_by_polarisation": {"nearly perpendicular to the bc plane": 1.76, "along b": 1.93, "at 8° from c": 2.02}, "birefringence_at_long_wavelengths": 0.216, "birefringence_at_589_nm": 0.253, "abbe_number": 23, "onset_of_direct_absorption_at_1_per_μm_eV": 3.54, "onset_above_band_gap_eV": 0.27, "onset_of_direct_absorption_at_10_per_μm_eV": 4.42, "direct_absorption_at_589_nm_per_μm": 0, "efficiency_of_an_ideal_solar_cell_0.5_μm_thick_by_direct_absorption_percent": 1.2}, "structure": {"cell": {"a": 9.114, "b": 4.899, "c": 5.252, "beta": 120.86}, "sites": [["Sb", "4c", 0.25, 0.25, 0], ["O", "8f", 0.1867, 0.0707, 0.2545], ["F", "4e", 0, 0.6145, 0.25]], "relaxed_in": "r²SCAN", "starting_structure": "a calculated one from the Materials Project"}, "ground_state": {"method": "r²SCAN", "program": "dft", "energy_above_hull_meV_per_atom": 40, "magnetic_order": "none"}, "notes_on_the_results": {"notes": ["Every transition is moved up by 1.03 eV, which makes the least direct gap 3.42 eV, as in HSE06. The band gap in HSE06 is 3.26 eV, and without phonons nothing is absorbed between the two.", "The transition across r²SCAN's least direct gap, at Γ, is weak: its Kane energy 2|p|²/m is 0.40 eV, as a mean over polarisations. The first transition at that point whose mean Kane energy is 1 eV or more lies 0.15 eV higher.", "Some polarisation reaches 1 per μm at 3.44 eV, and at 3.85 eV all of them do, a spread of 0.41 eV. The first polarisation lies along b and the last nearly perpendicular to the bc plane, 90° apart.", "Up to 10 eV, the mean ε₂, smoothed by 0.1 eV, has peaks of 2.0 at 5.4 eV and 2.6 at 9.4 eV.", "The remaining notes are on the crystal's structure and ground state.", "The crystal lies 40 meV per atom above another structure of this formula, one from our own calculations in space group P2_1/c, whose strongest bonds, judged by their lengths, form layers."]}, "run_times": {"this_property": ["HSE06 single point with band energies (8 atoms, 5×5×5 k-mesh, bands at 5 k-points): 17 s on 16 vCPUs (AMD EPYC).", "r²SCAN single point with independent-particle optics, 2 runs (8 atoms, 180 k-points): 9 s (1 k-point for the optics, 12 empty bands) and 5.8 min (24 empty bands, k·p interpolation between the k-points) on 4 vCPUs (AMD EPYC).", "Together these used 28 vCPU-minutes."]}}